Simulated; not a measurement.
{"material": "amorphous B₆₈Y₃₂ oxide", "nominal_atomic_percent": {"B": 27.2, "O": 60.0, "Y": 12.8}, "how_its_cells_were_made": "The learned potential PET-MAD-S 1.6 cooled 6 melts of about 100 atoms (starting temperature 3100 to 3800 K) at 84 to 100 K/ps, with its pressure corrected to DFT's, to 45% of their starting temperature, and then to 300 K in a few ps. VASP, in r²SCAN+rVV10 without spin, then relaxed each glass's atoms and volume at 0 K. Springs kept the hot anions from pairing. So fast a quench leaves more disorder than a real glass has, and the composition may really crystallise or unmix.", "cell": "Number 4 of 6. One cell's values scatter about the glass's.", "atoms_in_the_cell": {"B": 28, "O": 60, "Y": 12}, "structure": {"method": "A learned potential's quench, last relaxed in r²SCAN+rVV10 by our DFT code.", "cubic_cell_side_angstrom": 10.303, "positions_angstrom": {"B": [[4.85, 8.33, 4.17], [1.47, 8.76, 4.75], [5.46, 7.65, 8.85], [7.1, 3.42, 3.14], [3.6, 9.01, 10.03], [6.06, 0.5, 0.36], [8.95, 3.0, 10.05], [4.79, 3.86, 5.2], [4.85, 1.35, 5.97], [3.65, 5.97, 8.38], [4.87, 7.39, 0.76], [0.64, 7.67, 0.41], [4.59, 3.84, 2.7], [3.04, 10.16, 3.72], [9.98, 1.39, 8.48], [9.0, 5.25, 7.56], [1.66, 10.21, 9.03], [8.75, 8.78, 6.23], [4.29, 2.19, 8.24], [8.3, 1.46, 4.12], [7.35, 7.88, 4.0], [7.61, 1.26, 9.22], [0.79, 7.03, 3.24], [0.44, 3.39, 1.32], [7.85, 5.72, 9.75], [10.01, 1.2, 2.38], [9.45, 0.95, 6.17], [8.68, 9.62, 2.94]], "O": [[8.58, 6.76, 10.2], [5.97, 7.68, 10.24], [3.16, 4.93, 9.1], [1.42, 3.64, 0.28], [10.25, 5.4, 8.1], [5.35, 2.98, 8.39], [6.47, 0.49, 9.29], [1.71, 7.92, 5.79], [7.14, 6.51, 4.0], [6.39, 8.04, 7.9], [9.62, 10.2, 2.13], [6.08, 8.57, 3.63], [0.72, 4.15, 2.47], [3.15, 2.26, 9.0], [8.7, 0.65, 8.66], [6.85, 10.07, 1.16], [8.58, 1.77, 5.51], [3.75, 3.7, 1.64], [8.12, 4.22, 3.33], [4.23, 1.2, 7.2], [2.16, 10.01, 4.8], [7.96, 0.09, 3.82], [4.97, 4.91, 5.99], [4.12, 4.14, 3.96], [9.51, 1.9, 3.44], [4.61, 7.61, 5.29], [5.01, 1.22, 0.82], [9.5, 9.9, 5.92], [0.58, 1.84, 1.56], [0.77, 0.89, 9.28], [3.26, 0.94, 2.97], [0.83, 8.43, 3.63], [0.34, 7.07, 1.65], [2.94, 6.68, 7.47], [8.33, 8.3, 2.94], [0.02, 1.52, 7.08], [7.69, 2.4, 9.97], [7.09, 2.13, 3.61], [4.23, 8.65, 8.86], [4.0, 8.48, 0.91], [1.8, 9.52, 7.89], [9.76, 2.78, 8.96], [2.6, 9.98, 10.08], [2.12, 6.44, 3.31], [7.85, 5.37, 8.38], [7.78, 8.25, 5.41], [5.92, 3.73, 2.43], [9.35, 3.64, 0.85], [7.13, 5.04, 0.35], [8.7, 5.08, 6.25], [9.02, 8.14, 7.41], [1.71, 7.1, 10.06], [10.26, 8.6, 9.99], [1.57, 4.29, 5.99], [5.11, 2.56, 5.41], [4.99, 6.26, 8.61], [5.05, 0.2, 5.3], [10.08, 6.24, 3.86], [4.51, 6.17, 1.15], [3.89, 9.07, 3.48]], "Y": [[8.01, 8.74, 9.46], [2.24, 5.51, 1.29], [1.46, 3.69, 8.21], [10.1, 4.15, 4.56], [2.88, 5.9, 5.29], [5.23, 4.23, 10.15], [3.63, 9.15, 6.71], [8.55, 6.07, 2.2], [6.74, 6.35, 6.29], [5.66, 0.41, 2.99], [2.72, 1.78, 0.85], [0.8, 7.5, 8.0]]}}, "density": {"method": "The volume that VASP's r²SCAN+rVV10 gave after the learned potential's quench.", "known_error": "It was 4% from the measured density (root mean square) in 45 oxide glasses and dense films.", "g_per_cm3": 3.54}, "thermal_conductivity": {"method": "Calculated by the harmonic theory of Allen and Feldman, in r²SCAN+rVV10 without spin, by our plane-wave PAW DFT code. That relaxed the cell's atoms again at its volume, to 0.003 eV/Å, and found its force constants by perturbation theory, at 500 eV and Γ. They were interpolated to 4×4×4 wavevectors, with the long-ranged forces of the Born charges. A mode's diffusivity sums its couplings to the others by the heat flux, and we gave that sum's delta function a Gaussian's standard deviation of 1.7 meV, which is four spacings of the lower half of the modes. The modes have Bose–Einstein statistics, and the structure is frozen at every temperature. Anharmonicity, the long free paths of sound waves, any electrons' heat and a film's interfaces are left out.", "known_error": "It usually reads low, and it failed its check on films. For about 55 bulk oxide glasses at room temperature, it gave a median 0.8 of the measured value, and 0.65 to 1.1 for eight in ten. About a quarter of those were measured as diffusivities, which we multiplied by our own heat capacities. For 19 oxide and nitride films the median was 0.8 too, but that range was 0.5 to 1.6, and it predicted the changes between one laboratory's films no better than assuming none. In–Zn and In–Ga–Zn oxides read 0.45 to 0.75, and no oxide of Hf or Zr could be checked. Other temperatures are nearly unchecked, and the cold values can be much lower still, as Si₃N₄'s was at 100 K.", "at_300_k_w_per_m_k": 0.657, "along_x_y_and_z_at_300_k_w_per_m_k": [0.671, 0.612, 0.689], "by_temperature_w_per_m_k": {"100 K": 0.372, "150 K": 0.489, "200 K": 0.564, "250 K": 0.617, "300 K": 0.657, "400 K": 0.716, "500 K": 0.756, "600 K": 0.786}}, "dielectric_response": {"method": "Perturbation theory in r²SCAN+rVV10 by our DFT code, on a shifted 2×2×2 mesh, with the ions' part from the harmonic modes at Γ. One soft mode can dominate that part in a cell.", "known_error": "These weren't themselves checked against measurements. In 356 oxide cells both constants were a median 2% above those of a method in VASP, whose static constant erred by about 25% against measured oxides. That one was 1.6 to 1.8 times too high for five of nine films with much La or Zr, and only 0.4 to 0.6 of the four highest measured constants, those of Nb₂O₅, SrTa₂O₆, LaLuO₃ and a bismuth borate.", "electronic_dielectric_constant": 2.98, "static_dielectric_constant": 8.92, "mean_born_charges_e": {"B": 2.28, "O": -1.81, "Y": 3.71}}, "run_times": ["r²SCAN+rVV10 relaxation, perturbation theory with a field and Allen–Feldman sums in our DFT code (100 atoms): 322 s on 16 vCPUs (AMD EPYC)."]}